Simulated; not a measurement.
{"series": "Ions by the loss of Br from SiBrₙI, in the gas", "what_changes": "the number of Br ligands, n", "about": "These values are gathered from the members' own records, and the series may have further members that aren't given here. A pair of members is compared in the methods that have both. The methods disagree on it if two put it in opposite orders, each by more than any stated margin, and it's otherwise too close to tell if one is within that margin. Signs are counted likewise. A percentage is null where the mean size is within the margin. Agreement between methods doesn't show that they're right.", "quantities": [{"quantity": "the threshold at 0 K of dissociative attachment, with the electron on what is lost, in eV", "methods_and_checks": ["A threshold is the least energy that an electron has to bring for the parts at rest, with no barrier or resonance calculated, and a negative one means that the step gives out energy. Single points in PySCF, in a triple-zeta basis with diffuse functions (quadruple zeta for CCSD(T)), on ωB97X-D3(BJ) structures, with a shared spin–orbit shift and, unless the value is vertical, zero-point energy. A member may never have been made. Each ion has the lowest form that any start reached. Other isomers weren't searched for, and may lie lower. Thresholds of attachment aren't checked against measurements."], "members": [{"member": "e⁻ + SiBrI → SiI + Br⁻", "ωB97M-V": 0.39, "PBE0-D3(BJ)": 0.35, "r²SCAN-D4": 0.31, "B2GP-PLYP-D3(BJ)": 0.34, "CCSD(T)": 0.27}, {"member": "e⁻ + SiBr2I → SiBrI + Br⁻", "ωB97M-V": -1.17, "PBE0-D3(BJ)": -0.85, "r²SCAN-D4": -0.8, "B2GP-PLYP-D3(BJ)": -0.97, "CCSD(T)": -1.1}, {"member": "e⁻ + SiBr3I → SiBr2I + Br⁻", "ωB97M-V": 0.46, "PBE0-D3(BJ)": 0.36, "r²SCAN-D4": 0.26, "B2GP-PLYP-D3(BJ)": 0.41, "CCSD(T)": 0.42}], "agreement": {"margin": 0.05, "all methods": {"on_each_member's_sign": {"agree": 3, "disagree": 0}, "on_each_pair's_order": {"agree": 2, "disagree": 0, "too_close_to_tell": 1}}, "PBE0-D3(BJ) against ωB97M-V": {"on_each_member's_sign": {"agree": 3, "disagree": 0}, "on_each_pair's_order": {"agree": 2, "disagree": 0, "too_close_to_tell": 1}, "mean_difference": 0.06, "mean_absolute_difference_as_percent_of_the_mean_size": 22.8, "mean_absolute_difference_in_changes_between_members_as_percent_of_their_mean_size": 25.8}, "r²SCAN-D4 against ωB97M-V": {"on_each_member's_sign": {"agree": 3, "disagree": 0}, "on_each_pair's_order": {"agree": 2, "disagree": 0, "too_close_to_tell": 1}, "mean_difference": 0.03, "mean_absolute_difference_as_percent_of_the_mean_size": 32.2, "mean_absolute_difference_in_changes_between_members_as_percent_of_their_mean_size": 35.0}, "B2GP-PLYP-D3(BJ) against ωB97M-V": {"on_each_member's_sign": {"agree": 3, "disagree": 0}, "on_each_pair's_order": {"agree": 3, "disagree": 0}, "mean_difference": 0.0333, "mean_absolute_difference_as_percent_of_the_mean_size": 14.9, "mean_absolute_difference_in_changes_between_members_as_percent_of_their_mean_size": 15.3}, "CCSD(T) against ωB97M-V": {"on_each_member's_sign": {"agree": 3, "disagree": 0}, "on_each_pair's_order": {"agree": 3, "disagree": 0}, "mean_difference": -0.03, "mean_absolute_difference_as_percent_of_the_mean_size": 11.4, "mean_absolute_difference_in_changes_between_members_as_percent_of_their_mean_size": 11.7}}}, {"quantity": "the threshold at 0 K of dissociative ionisation, in eV", "methods_and_checks": ["A threshold is the least energy that an electron has to bring for the parts at rest, with no barrier or resonance calculated, and a negative one means that the step gives out energy. Single points in PySCF, in a triple-zeta basis with diffuse functions (quadruple zeta for CCSD(T)), on ωB97X-D3(BJ) structures, with a shared spin–orbit shift and, unless the value is vertical, zero-point energy. A member may never have been made. Each ion has the lowest form that any start reached. Other isomers weren't searched for, and may lie lower. The check that follows covers only the members that are marked as within it. On 16 measured thresholds of dissociative ionisation (of halomethanes, three hydrides and three carbonyls), ωB97M-V is off by a mean of 0.25 eV (2.1%), which passes the limit of 3% that was set beforehand, as do its trends."], "members": [{"member": "e⁻ + SiBrI → SiI⁺ + Br + 2 e⁻", "ωB97M-V": 10.7, "PBE0-D3(BJ)": 10.94, "r²SCAN-D4": 10.99, "B2GP-PLYP-D3(BJ)": 10.73, "CCSD(T)": 10.71}, {"member": "e⁻ + SiBr2I → SiBrI⁺ + Br + 2 e⁻", "ωB97M-V": 11.05, "PBE0-D3(BJ)": 11.23, "r²SCAN-D4": 11.23, "B2GP-PLYP-D3(BJ)": 11.1, "CCSD(T)": 11.1}, {"member": "e⁻ + SiBr3I → SiBr2I⁺ + Br + 2 e⁻", "ωB97M-V": 11.1, "PBE0-D3(BJ)": 11.16, "r²SCAN-D4": 11.14, "B2GP-PLYP-D3(BJ)": 11.07, "CCSD(T)": 11.11}], "agreement": {"margin": 0.05, "all methods": {"on_each_member's_sign": {"agree": 3, "disagree": 0}, "on_each_pair's_order": {"agree": 2, "disagree": 0, "too_close_to_tell": 1}}, "PBE0-D3(BJ) against ωB97M-V": {"on_each_member's_sign": {"agree": 3, "disagree": 0}, "on_each_pair's_order": {"agree": 2, "disagree": 0, "too_close_to_tell": 1}, "mean_difference": 0.16, "mean_absolute_difference_as_percent_of_the_mean_size": 1.5, "mean_absolute_difference_in_changes_between_members_as_percent_of_their_mean_size": 45.0}, "r²SCAN-D4 against ωB97M-V": {"on_each_member's_sign": {"agree": 3, "disagree": 0}, "on_each_pair's_order": {"agree": 2, "disagree": 0, "too_close_to_tell": 1}, "mean_difference": 0.17, "mean_absolute_difference_as_percent_of_the_mean_size": 1.6, "mean_absolute_difference_in_changes_between_members_as_percent_of_their_mean_size": 62.5}, "B2GP-PLYP-D3(BJ) against ωB97M-V": {"on_each_member's_sign": {"agree": 3, "disagree": 0}, "on_each_pair's_order": {"agree": 2, "disagree": 0, "too_close_to_tell": 1}, "mean_difference": 0.0167, "mean_absolute_difference_as_percent_of_the_mean_size": 0.3, "mean_absolute_difference_in_changes_between_members_as_percent_of_their_mean_size": 20.0}, "CCSD(T) against ωB97M-V": {"on_each_member's_sign": {"agree": 3, "disagree": 0}, "on_each_pair's_order": {"agree": 2, "disagree": 0, "too_close_to_tell": 1}, "mean_difference": 0.0233, "mean_absolute_difference_as_percent_of_the_mean_size": 0.2, "mean_absolute_difference_in_changes_between_members_as_percent_of_their_mean_size": 10.0}}}, {"quantity": "the threshold at 0 K of dissociative attachment, with the electron on what remains, in eV", "methods_and_checks": ["A threshold is the least energy that an electron has to bring for the parts at rest, with no barrier or resonance calculated, and a negative one means that the step gives out energy. Single points in PySCF, in a triple-zeta basis with diffuse functions (quadruple zeta for CCSD(T)), on ωB97X-D3(BJ) structures, with a shared spin–orbit shift and, unless the value is vertical, zero-point energy. A member may never have been made. Each ion has the lowest form that any start reached. Other isomers weren't searched for, and may lie lower. Thresholds of attachment aren't checked against measurements."], "members": [{"member": "e⁻ + SiBrI → SiI⁻ + Br", "ωB97M-V": 2.2, "PBE0-D3(BJ)": 2.04, "r²SCAN-D4": 2.01, "B2GP-PLYP-D3(BJ)": 2.13, "CCSD(T)": 2.02}, {"member": "e⁻ + SiBr2I → SiBrI⁻ + Br", "ωB97M-V": 0.52, "PBE0-D3(BJ)": 0.7, "r²SCAN-D4": 0.77, "B2GP-PLYP-D3(BJ)": 0.67, "CCSD(T)": 0.53}, {"member": "e⁻ + SiBr3I → SiBr2I⁻ + Br", "ωB97M-V": 0.42, "PBE0-D3(BJ)": 0.58, "r²SCAN-D4": 0.63, "B2GP-PLYP-D3(BJ)": 0.56, "CCSD(T)": 0.5}], "agreement": {"margin": 0.05, "all methods": {"on_each_member's_sign": {"agree": 3, "disagree": 0}, "on_each_pair's_order": {"agree": 2, "disagree": 0, "too_close_to_tell": 1}}, "PBE0-D3(BJ) against ωB97M-V": {"on_each_member's_sign": {"agree": 3, "disagree": 0}, "on_each_pair's_order": {"agree": 3, "disagree": 0}, "mean_difference": 0.06, "mean_absolute_difference_as_percent_of_the_mean_size": 15.9, "mean_absolute_difference_in_changes_between_members_as_percent_of_their_mean_size": 19.1}, "r²SCAN-D4 against ωB97M-V": {"on_each_member's_sign": {"agree": 3, "disagree": 0}, "on_each_pair's_order": {"agree": 3, "disagree": 0}, "mean_difference": 0.09, "mean_absolute_difference_as_percent_of_the_mean_size": 20.7, "mean_absolute_difference_in_changes_between_members_as_percent_of_their_mean_size": 24.7}, "B2GP-PLYP-D3(BJ) against ωB97M-V": {"on_each_member's_sign": {"agree": 3, "disagree": 0}, "on_each_pair's_order": {"agree": 3, "disagree": 0}, "mean_difference": 0.0733, "mean_absolute_difference_as_percent_of_the_mean_size": 11.5, "mean_absolute_difference_in_changes_between_members_as_percent_of_their_mean_size": 12.4}, "CCSD(T) against ωB97M-V": {"on_each_member's_sign": {"agree": 3, "disagree": 0}, "on_each_pair's_order": {"agree": 2, "disagree": 0, "too_close_to_tell": 1}, "mean_difference": -0.03, "mean_absolute_difference_as_percent_of_the_mean_size": 8.6, "mean_absolute_difference_in_changes_between_members_as_percent_of_their_mean_size": 14.6}}}]}